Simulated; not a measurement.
{"formula": "YFe2Co9", "space_group": "P4/mbm", "property": "plasma frequency and Fermi velocity", "method": {"name": "r²SCAN", "program": "The DFT code and BoltzTraP2 26.3.1", "known_error": "In our tests on 28 metals, its plasma frequencies missed the measured ones by 13% in the median and were mostly too high, most of all in the magnets Fe and FeSn, at 1.7 and 2.6 times the measured."}, "notes": ["BoltzTraP2 interpolated the bands from 1179 irreducible k-points. The sums over the Fermi surface are at 300 K, without spin–orbit coupling. The plasma frequency is Drude's, unscreened. All electrons are taken to have one mean free path λ, which isn't calculated. Correlations that make electrons heavier are left out.", "These are the figures of the magnetic order that is given, and can change much with that order.", "The remaining notes are on the crystal's structure and ground state.", "r²SCAN puts the magnetic metals Cr, Fe and Co too low in energy beside many of their compounds, so one that has been made can seem unstable, most of all where that element is among its competing phases.", "r²SCAN can give a metal moments that are too large, or that the real one lacks, and can choose the wrong order."], "structure": {"cell": {"a": 7.983, "c": 4.691}, "sites": [["Y", "2a", 0, 0, 0], ["Fe", "4g", 0.1161, 0.6161, 0], ["Co", "2c", 0, 0.5, 0.5], ["Co", "8j", 0.0679, 0.7858, 0.5], ["Co", "8k", 0.3222, 0.8222, 0.2356]], "relaxed_in": "r²SCAN", "starting_structure": "a calculated one from the Alexandria database"}, "values": {"plasma_frequency_eV": 3.98, "rms_fermi_velocity_1e5_m_per_s": 2.88, "resistivity_times_mean_free_path_1e-16_ohm_m2": 14.4, "lowest_plasma_frequency_eV": 3.88, "highest_plasma_frequency_eV": 4.18, "resistivity_times_mean_free_path_along_best_axis_1e-16_ohm_m2": 14.0, "resistivity_times_mean_free_path_along_worst_axis_1e-16_ohm_m2": 14.7, "spin_polarisation_of_current_percent": 80}, "ground_state": {"method": "r²SCAN", "program": "dft", "energy_above_hull_meV_per_atom": 56, "magnetic_order": "ferromagnetic"}, "notes_on_the_results": {"notes": ["The plasma frequency is 3.88 eV in the ab plane and 4.18 along c, with a root mean square of 3.98.", "The resistivity times λ is 14.7 × 10⁻¹⁶ Ω m² in the ab plane and 14.0 along c, with a harmonic mean of 14.4.", "The mean plasma frequency is 3.78 eV for the majority spin and 1.26 eV for the minority spin, which add in squares. In these sums the two spins have 0.13 and 0.78 states per eV and atom, with root-mean-square velocities of 7.11 and 0.98 × 10⁵ m/s. With one relaxation time, the current's spin polarisation is 80%, in favour of the majority spin."]}, "run_times": {"this_property": ["r²SCAN single point with band energies, 22 runs (24 atoms, 300 k-points, spin-polarised): from 75 s (bands at 168 k-points) to 3.6 min (bands at 160 k-points) on 16 vCPUs, summing to 54 min.", "BoltzTraP2, band interpolation and Boltzmann transport, 5 runs (24 atoms, 35 bands): from 10 s (36 irreducible k-points) to 27 s (1,179 irreducible k-points) on 4 vCPUs (AMD EPYC), summing to 86 s.", "Together these used 15 vCPU-hours."]}}